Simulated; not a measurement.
{"material": "amorphous Si₀.₆Zr₀.₄O₁.₇₁N₀.₁₉ on 4H-SiC", "family": "amorphous insulators on GaN and silicon carbide", "design": {"channel": "4H-SiC", "host": "Si", "guest": "Zr", "share": 0.4, "nitrogen": 0.1}, "what": "one periodic stack of amorphous Si₀.₆Zr₀.₄O₁.₇₁N₀.₁₉ and 4H-SiC(0001), with two interfaces", "formula": "Zr14C120H24N8O70Si141", "method": "Quenched from the melt with the learned potential PET-MAD, and partly relaxed in r²SCAN with the channel's inner planes held. The barriers use this stack's line-up, HSE06 edges for the channel, and dielectric-dependent PBE0 edges for the vibrating glass. The channel is two mirrored halves, whose backs are capped with hydrogen and face each other across a gap.", "check_against_measurements": {"summary": "Barriers for holes were compared with 18 photoemission values from three groups, mostly of simple oxides on GaN. A change of insulator within one group's values was 0.63 eV off, against 1.03 eV for predicting no change, but among the metal oxides alone it was hardly better than predicting no change. Barriers for electrons failed the same check (1.6 eV off, no better than no change), and oxynitrides, the interface's own dipole and the other properties are unchecked.", "properties": {"barrier for holes": {"bar": "missed, with an error in a change of 0.63 eV, where 0.5 was allowed and predicting no change gives 1.03", "least_change_taken_as_resolved": "0.65 eV"}}, "failed": {"barrier for electrons": "an error in a change of 1.63 eV, against a bar of 0.50 and 1.60 for predicting no change"}}, "known_limit": "Against 12 measured cases on GaN and SiC, ten of this method's conduction edges were within about 0.8 eV, as often high as low. MgO's was about 3 eV too low, and that of an oxide of Al and Ti 1.5 eV too high. So a change in the barrier for electrons between insulators was no better than predicting none.", "caveats": ["By our own rule, a cell is partly crystallised if its cations' strongest Bragg peak is over half a perfect crystal's. Glassy ones have 0.15 to 0.4 of it, and some lie between.", "The hybrid's gaps of these glasses can miss those of real films by about 2 eV either way. Silica's is 9.9 eV against a measured 8.9 (Afanas'ev and Stesmans, 2000), and MgO's barriers on GaN are 2.3 eV for holes and 0.1 for electrons, against a measured 1.2 and 2.8 (Supardan and colleagues, 2019)."], "against_photoemission": "This very pair wasn't compared. In the check's SiO₂ on 4H-SiC, the insulator's conduction edge over the channel's valence edge is 0.13 eV above one group's measured value, and the barrier for holes is 0.88 eV above one group's measured value. Nitrogen moves the valence edge, and this design may miss by another amount.", "quench_ps": 13.8, "partly_crystallised": false, "strongest_bragg_peak_of_the_cations": 0.196, "barriers_ev": {"electrons": 0.831, "holes": 2.665}, "r2scan_gap_at_one_k_point_ev": 1.149, "largest_force_left_ev_angstrom": 0.097, "structure_from_learned_potential": {"lattice_angstrom": [[9.228, 5.328, 0.0], [-9.228, 5.328, 0.0], [0.0, 0.0, 44.124]], "sites_fractional": [["Si", 0.9982, 0.5025, 0.6188], ["Si", 0.1653, 0.8356, 0.6197], ["Si", 0.0021, 0.0051, 0.6212], ["Si", 0.1675, 0.3377, 0.6198], ["Si", 0.3267, 0.6675, 0.6217], ["Si", 0.3346, 0.1768, 0.6233], ["Si", 0.4986, 0.5081, 0.62], ["Si", 0.6726, 0.8379, 0.6236], ["Si", 0.5007, 0.0027, 0.6235], ["Si", 0.6679, 0.3376, 0.619], ["Si", 0.8319, 0.6676, 0.6198], ["Si", 0.8361, 0.1704, 0.6203], ["C", 0.1651, 0.6691, 0.6052], ["C", 0.335, 0.0061, 0.6089], ["C", 0.1672, 0.1698, 0.6068], ["C", 0.3316, 0.5049, 0.606], ["C", 0.5007, 0.8344, 0.6098], ["C", 0.5007, 0.3394, 0.6071], ["C", 0.6671, 0.6724, 0.6065], ["C", 0.8341, 0.003, 0.6074], ["C", 0.6667, 0.1671, 0.6072], ["C", 0.8337, 0.5028, 0.6053], ["C", 0.9995, 0.8374, 0.6069], ["C", 0.9994, 0.3359, 0.6063], ["Si", 0.1666, 0.6669, 0.5633], ["Si", 0.3341, 0.0016, 0.5649], ["Si", 0.167, 0.1669, 0.5642], ["Si", 0.3331, 0.5012, 0.5637], ["Si", 0.5002, 0.8333, 0.5652], ["Si", 0.4997, 0.3342, 0.5642], ["Si", 0.6665, 0.6681, 0.564], ["Si", 0.833, 0.0, 0.5642], ["Si", 0.6663, 0.1659, 0.5642], ["Si", 0.8334, 0.5006, 0.5632], ["Si", 0.9999, 0.8343, 0.564], ["Si", 0.9998, 0.3335, 0.5636], ["C", 0.1667, 0.5, 0.5499], ["C", 0.3333, 0.8333, 0.5499], ["C", 0.1667, 1.0, 0.5499], ["C", 0.3333, 0.3333, 0.5499], ["C", 0.5, 0.6667, 0.5499], ["C", 0.5, 0.1667, 0.5499], ["C", 0.6667, 0.5, 0.5499], ["C", 0.8333, 0.8333, 0.5499], ["C", 0.6667, 1.0, 0.5499], ["C", 0.8333, 0.3333, 0.5499], ["C", 0.0, 0.6667, 0.5499], ["C", 0.0, 0.1667, 0.5499], ["Si", 0.1667, 0.5, 0.5069], ["Si", 0.3333, 0.8333, 0.5069], ["Si", 0.1667, 1.0, 0.5069], ["Si", 0.3333, 0.3333, 0.5069], ["Si", 0.5, 0.6667, 0.5069], ["Si", 0.5, 0.1667, 0.5069], ["Si", 0.6667, 0.5, 0.5069], ["Si", 0.8333, 0.8333, 0.5069], ["Si", 0.6667, 1.0, 0.5069], ["Si", 0.8333, 0.3333, 0.5069], ["Si", 0.0, 0.6667, 0.5069], ["Si", 0.0, 0.1667, 0.5069], ["C", 0.1667, 0.6667, 0.4927], ["C", 0.3333, 0.0, 0.4927], ["C", 0.1667, 0.1667, 0.4927], ["C", 0.3333, 0.5, 0.4927], ["C", 0.5, 0.8333, 0.4927], ["C", 0.5, 0.3333, 0.4927], ["C", 0.6667, 0.6667, 0.4927], ["C", 0.8333, 0.0, 0.4927], ["C", 0.6667, 0.1667, 0.4927], ["C", 0.8333, 0.5, 0.4927], ["C", 0.0, 0.8333, 0.4927], ["C", 0.0, 0.3333, 0.4927], ["Si", 0.1667, 0.6667, 0.4499], ["Si", 0.3333, 0.0, 0.4499], ["Si", 0.1667, 0.1667, 0.4499], ["Si", 0.3333, 0.5, 0.4499], ["Si", 0.5, 0.8333, 0.4499], ["Si", 0.5, 0.3333, 0.4499], ["Si", 0.6667, 0.6667, 0.4499], ["Si", 0.8333, 0.0, 0.4499], ["Si", 0.6667, 0.1667, 0.4499], ["Si", 0.8333, 0.5, 0.4499], ["Si", 0.0, 0.8333, 0.4499], ["Si", 0.0, 0.3333, 0.4499], ["C", 1.0, 0.5, 0.4357], ["C", 0.1667, 0.8333, 0.4357], ["C", 0.0, 0.0, 0.4357], ["C", 0.1667, 0.3333, 0.4357], ["C", 0.3333, 0.6667, 0.4357], ["C", 0.3333, 0.1667, 0.4357], ["C", 0.5, 0.5, 0.4357], ["C", 0.6667, 0.8333, 0.4357], ["C", 0.5, 1.0, 0.4357], ["C", 0.6667, 0.3333, 0.4357], ["C", 0.8333, 0.6667, 0.4357], ["C", 0.8333, 0.1667, 0.4357], ["Si", 1.0, 0.5, 0.3928], ["Si", 0.1667, 0.8333, 0.3928], ["Si", 0.0, 0.0, 0.3928], ["Si", 0.1667, 0.3333, 0.3928], ["Si", 0.3333, 0.6667, 0.3928], ["Si", 0.3333, 0.1667, 0.3928], ["Si", 0.5, 0.5, 0.3928], ["Si", 0.6667, 0.8333, 0.3928], ["Si", 0.5, 1.0, 0.3928], ["Si", 0.6667, 0.3333, 0.3928], ["Si", 0.8333, 0.6667, 0.3928], ["Si", 0.8333, 0.1667, 0.3928], ["C", 0.1667, 0.6667, 0.3785], ["C", 0.3333, 0.0, 0.3785], ["C", 0.1667, 0.1667, 0.3785], ["C", 0.3333, 0.5, 0.3785], ["C", 0.5, 0.8333, 0.3785], ["C", 0.5, 0.3333, 0.3785], ["C", 0.6667, 0.6667, 0.3785], ["C", 0.8333, 0.0, 0.3785], ["C", 0.6667, 0.1667, 0.3785], ["C", 0.8333, 0.5, 0.3785], ["C", 0.0, 0.8333, 0.3785], ["C", 0.0, 0.3333, 0.3785], ["H", 0.1667, 0.6667, 0.3543], ["H", 0.3333, 0.0, 0.3543], ["H", 0.1667, 0.1667, 0.3543], ["H", 0.3333, 0.5, 0.3543], ["H", 0.5, 0.8333, 0.3543], ["H", 0.5, 0.3333, 0.3543], ["H", 0.6667, 0.6667, 0.3543], ["H", 0.8333, 0.0, 0.3543], ["H", 0.6667, 0.1667, 0.3543], ["H", 0.8333, 0.5, 0.3543], ["H", 0.0, 0.8333, 0.3543], ["H", 0.0, 0.3333, 0.3543], ["Si", 0.9968, 0.5, 0.0026], ["Si", 0.1646, 0.8377, 0.0028], ["Si", 0.0006, 0.0054, 0.9982], ["Si", 0.1694, 0.3346, 0.9972], ["Si", 0.3278, 0.6677, 0.9986], ["Si", 0.3339, 0.1706, 0.0008], ["Si", 0.5008, 0.5017, 0.9998], ["Si", 0.6706, 0.8334, 0.998], ["Si", 0.498, 0.0045, 0.9961], ["Si", 0.6655, 0.3362, 0.0007], ["Si", 0.8354, 0.67, 0.9991], ["Si", 0.8315, 0.1693, 0.9987], ["C", 0.1654, 0.6683, 0.0157], ["C", 0.3352, 0.0037, 0.0137], ["C", 0.1664, 0.1695, 0.0141], ["C", 0.3326, 0.5036, 0.0129], ["C", 0.4994, 0.8355, 0.0104], ["C", 0.4998, 0.3362, 0.0152], ["C", 0.6668, 0.6673, 0.0138], ["C", 0.8317, 0.0027, 0.0136], ["C", 0.6637, 0.1662, 0.0132], ["C", 0.8325, 0.5026, 0.0149], ["C", 0.9988, 0.838, 0.0148], ["C", 0.0013, 0.3338, 0.0133], ["Si", 0.1666, 0.6666, 0.0577], ["Si", 0.3345, 0.0013, 0.0569], ["Si", 0.1661, 0.1671, 0.0566], ["Si", 0.3329, 0.5005, 0.0563], ["Si", 0.5003, 0.8342, 0.0556], ["Si", 0.5, 0.3341, 0.0573], ["Si", 0.6668, 0.6667, 0.0566], ["Si", 0.833, 0.0004, 0.0563], ["Si", 0.6657, 0.1656, 0.0564], ["Si", 0.833, 0.5008, 0.0573], ["Si", 0.9993, 0.8344, 0.0571], ["Si", 0.0007, 0.3327, 0.0566], ["C", 0.1667, 0.5, 0.0712], ["C", 0.3333, 0.8333, 0.0712], ["C", 0.1667, 1.0, 0.0712], ["C", 0.3333, 0.3333, 0.0712], ["C", 0.5, 0.6667, 0.0712], ["C", 0.5, 0.1667, 0.0712], ["C", 0.6667, 0.5, 0.0712], ["C", 0.8333, 0.8333, 0.0712], ["C", 0.6667, 1.0, 0.0712], ["C", 0.8333, 0.3333, 0.0712], ["C", 0.0, 0.6667, 0.0712], ["C", 0.0, 0.1667, 0.0712], ["Si", 0.1667, 0.5, 0.1141], ["Si", 0.3333, 0.8333, 0.1141], ["Si", 0.1667, 1.0, 0.1141], ["Si", 0.3333, 0.3333, 0.1141], ["Si", 0.5, 0.6667, 0.1141], ["Si", 0.5, 0.1667, 0.1141], ["Si", 0.6667, 0.5, 0.1141], ["Si", 0.8333, 0.8333, 0.1141], ["Si", 0.6667, 1.0, 0.1141], ["Si", 0.8333, 0.3333, 0.1141], ["Si", 0.0, 0.6667, 0.1141], ["Si", 0.0, 0.1667, 0.1141], ["C", 0.1667, 0.6667, 0.1284], ["C", 0.3333, 0.0, 0.1284], ["C", 0.1667, 0.1667, 0.1284], ["C", 0.3333, 0.5, 0.1284], ["C", 0.5, 0.8333, 0.1284], ["C", 0.5, 0.3333, 0.1284], ["C", 0.6667, 0.6667, 0.1284], ["C", 0.8333, 0.0, 0.1284], ["C", 0.6667, 0.1667, 0.1284], ["C", 0.8333, 0.5, 0.1284], ["C", 0.0, 0.8333, 0.1284], ["C", 0.0, 0.3333, 0.1284], ["Si", 0.1667, 0.6667, 0.1712], ["Si", 0.3333, 0.0, 0.1712], ["Si", 0.1667, 0.1667, 0.1712], ["Si", 0.3333, 0.5, 0.1712], ["Si", 0.5, 0.8333, 0.1712], ["Si", 0.5, 0.3333, 0.1712], ["Si", 0.6667, 0.6667, 0.1712], ["Si", 0.8333, 0.0, 0.1712], ["Si", 0.6667, 0.1667, 0.1712], ["Si", 0.8333, 0.5, 0.1712], ["Si", 0.0, 0.8333, 0.1712], ["Si", 0.0, 0.3333, 0.1712], ["C", 1.0, 0.5, 0.1853], ["C", 0.1667, 0.8333, 0.1853], ["C", 0.0, 0.0, 0.1853], ["C", 0.1667, 0.3333, 0.1853], ["C", 0.3333, 0.6667, 0.1853], ["C", 0.3333, 0.1667, 0.1853], ["C", 0.5, 0.5, 0.1853], ["C", 0.6667, 0.8333, 0.1853], ["C", 0.5, 1.0, 0.1853], ["C", 0.6667, 0.3333, 0.1853], ["C", 0.8333, 0.6667, 0.1853], ["C", 0.8333, 0.1667, 0.1853], ["Si", 1.0, 0.5, 0.2283], ["Si", 0.1667, 0.8333, 0.2283], ["Si", 0.0, 0.0, 0.2283], ["Si", 0.1667, 0.3333, 0.2283], ["Si", 0.3333, 0.6667, 0.2283], ["Si", 0.3333, 0.1667, 0.2283], ["Si", 0.5, 0.5, 0.2283], ["Si", 0.6667, 0.8333, 0.2283], ["Si", 0.5, 1.0, 0.2283], ["Si", 0.6667, 0.3333, 0.2283], ["Si", 0.8333, 0.6667, 0.2283], ["Si", 0.8333, 0.1667, 0.2283], ["C", 0.1667, 0.6667, 0.2425], ["C", 0.3333, 0.0, 0.2425], ["C", 0.1667, 0.1667, 0.2425], ["C", 0.3333, 0.5, 0.2425], ["C", 0.5, 0.8333, 0.2425], ["C", 0.5, 0.3333, 0.2425], ["C", 0.6667, 0.6667, 0.2425], ["C", 0.8333, 0.0, 0.2425], ["C", 0.6667, 0.1667, 0.2425], ["C", 0.8333, 0.5, 0.2425], ["C", 0.0, 0.8333, 0.2425], ["C", 0.0, 0.3333, 0.2425], ["H", 0.1667, 0.6667, 0.2668], ["H", 0.3333, 0.0, 0.2668], ["H", 0.1667, 0.1667, 0.2668], ["H", 0.3333, 0.5, 0.2668], ["H", 0.5, 0.8333, 0.2668], ["H", 0.5, 0.3333, 0.2668], ["H", 0.6667, 0.6667, 0.2668], ["H", 0.8333, 0.0, 0.2668], ["H", 0.6667, 0.1667, 0.2668], ["H", 0.8333, 0.5, 0.2668], ["H", 0.0, 0.8333, 0.2668], ["H", 0.0, 0.3333, 0.2668], ["O", 0.8505, 0.1788, 0.6589], ["N", 0.434, 0.6667, 0.7726], ["O", 0.4769, 0.4009, 0.8023], ["O", 0.0043, 0.5113, 0.6568], ["O", 0.8046, 0.5007, 0.9107], ["N", 0.3295, 0.9707, 0.8995], ["Zr", 0.6761, 0.6515, 0.6863], ["Si", 0.4845, 0.0082, 0.9208], ["O", 0.8635, 0.7156, 0.7141], ["Zr", 0.491, 0.9832, 0.706], ["O", 0.9084, 0.0386, 0.7404], ["N", 0.8453, 0.6909, 0.961], ["Si", 0.8473, 0.858, 0.9439], ["O", 0.6021, 0.364, 0.7555], ["N", 0.188, 0.3267, 0.9578], ["N", 0.7622, 0.4402, 0.804], ["O", 0.1356, 0.5453, 0.7918], ["Si", 0.8877, 0.6542, 0.9269], ["O", 0.8159, 0.9745, 0.9176], ["Zr", 0.9085, 0.8174, 0.7619], ["O", 0.3358, 0.2071, 0.6594], ["O", 0.725, 0.8808, 0.7766], ["O", 0.4944, 0.057, 0.8223], ["Si", 0.3477, 0.3315, 0.9487], ["O", 0.5307, 0.8896, 0.9106], ["Si", 0.6018, 0.7204, 0.7882], ["O", 0.2907, 0.6661, 0.9608], ["O", 0.1803, 0.2487, 0.7702], ["O", 0.7003, 0.8458, 0.6617], ["O", 0.2476, 0.1534, 0.8475], ["Si", 0.2677, 0.0603, 0.7432], ["O", 0.9325, 0.3002, 0.9088], ["O", 0.3575, 0.7027, 0.8291], ["O", 0.3447, 0.2246, 0.7265], ["O", 0.8943, 0.7951, 0.9117], ["O", 0.9623, 0.9311, 0.856], ["N", 0.5965, 0.1713, 0.9025], ["O", 0.411, 0.783, 0.7182], ["O", 0.5779, 0.2132, 0.7085], ["O", 0.3426, 0.0915, 0.7773], ["Zr", 0.6755, 0.1655, 0.8486], ["Si", 0.5242, 0.3144, 0.7241], ["O", 0.4549, 0.5312, 0.8586], ["O", 0.0042, 0.5176, 0.9648], ["O", 0.6873, 0.3415, 0.6555], ["Zr", 0.0029, 0.1834, 0.9305], ["O", 0.8179, 0.6556, 0.6561], ["Si", 0.0698, 0.1038, 0.857], ["O", 0.957, 0.2735, 0.7632], ["O", 0.0346, 0.1776, 0.8272], ["O", 0.6902, 0.8238, 0.9615], ["O", 0.3147, 0.9748, 0.7209], ["O", 0.2893, 0.6627, 0.6588], ["Si", 0.9367, 0.7821, 0.8408], ["Zr", 0.27, 0.2863, 0.8116], ["O", 0.1756, 0.3491, 0.6563], ["Zr", 0.7787, 0.2978, 0.688], ["Si", 0.6359, 0.4563, 0.7862], ["O", 0.7147, 0.0224, 0.8661], ["Si", 0.3007, 0.6814, 0.7938], ["O", 0.3071, 0.8338, 0.7864], ["O", 0.3416, 0.5091, 0.7173], ["O", 0.6737, 0.3404, 0.9646], ["O", 0.5486, 0.035, 0.7625], ["O", 0.1062, 0.6697, 0.7059], ["O", 0.098, 0.9794, 0.7463], ["Si", 0.6275, 0.6573, 0.8554], ["O", 0.0866, 0.2344, 0.7099], ["Zr", 0.4198, 0.1964, 0.8857], ["O", 0.3441, 0.1884, 0.9639], ["Zr", 0.9893, 0.3599, 0.8127], ["O", 0.615, 0.7278, 0.7223], ["N", 0.9894, 0.0065, 0.96], ["O", 0.4891, 0.0118, 0.9582], ["O", 0.9965, 0.0151, 0.6586], ["O", 0.067, 0.7528, 0.8513], ["Si", 0.1435, 0.6637, 0.671], ["O", 0.4896, 0.5278, 0.6568], ["O", 0.0741, 0.6773, 0.9197], ["O", 0.1656, 0.8224, 0.9659], ["O", 0.4836, 0.4798, 0.9627], ["O", 0.55, 0.443, 0.7021], ["Zr", 0.3113, 0.3533, 0.6871], ["O", 0.7318, 0.0954, 0.7122], ["Si", 0.051, 0.2074, 0.7464], ["Zr", 0.7543, 0.0776, 0.7662], ["O", 0.0859, 0.1675, 0.8899], ["O", 0.7854, 0.1694, 0.808], ["O", 0.6209, 0.7345, 0.8241], ["O", 0.6774, 0.6258, 0.7754], ["O", 0.6006, 0.3257, 0.8561], ["Si", 0.3257, 0.5704, 0.8528], ["O", 0.8383, 0.1894, 0.9616], ["O", 0.5081, 0.0043, 0.6607], ["O", 0.9463, 0.8193, 0.805], ["O", 0.649, 0.7599, 0.8832], ["N", 0.7714, 0.6256, 0.8511], ["Si", 0.1432, 0.6703, 0.9533], ["O", 0.9797, 0.6763, 0.758], ["O", 0.2618, 0.6144, 0.881], ["O", 0.8554, 0.4585, 0.7159], ["O", 0.8677, 0.3869, 0.849], ["Si", 0.9551, 0.6299, 0.7232], ["Zr", 0.2041, 0.7682, 0.8825], ["Si", 0.6798, 0.9151, 0.895], ["O", 0.1542, 0.8094, 0.6564], ["Si", 0.4255, 0.0047, 0.789], ["O", 0.384, 0.3155, 0.9132], ["Zr", 0.8869, 0.0499, 0.6897], ["Si", 0.7556, 0.459, 0.8411], ["O", 0.2134, 0.4267, 0.8329], ["Zr", 0.7777, 0.3149, 0.9292], ["Si", 0.4451, 0.6648, 0.7324]]}, "structure_after_r2scan": {"lattice_angstrom": [[9.228, 5.328, 0.0], [-9.228, 5.328, 0.0], [0.0, 0.0, 44.124]], "sites_fractional": [["Si", 0.9982, 0.5007, 0.6187], ["Si", 0.1649, 0.8332, 0.6203], ["Si", 0.0027, 0.0032, 0.6213], ["Si", 0.1673, 0.3362, 0.6201], ["Si", 0.3272, 0.666, 0.6217], ["Si", 0.3338, 0.1737, 0.6232], ["Si", 0.4979, 0.5048, 0.6204], ["Si", 0.6724, 0.8354, 0.6238], ["Si", 0.5006, 0.0007, 0.6235], ["Si", 0.6681, 0.336, 0.6198], ["Si", 0.8323, 0.6661, 0.6202], ["Si", 0.836, 0.1681, 0.6204], ["C", 0.1655, 0.6678, 0.6053], ["C", 0.3343, 0.0036, 0.6091], ["C", 0.1672, 0.1687, 0.6068], ["C", 0.3319, 0.5034, 0.6063], ["C", 0.501, 0.8329, 0.6098], ["C", 0.5007, 0.3371, 0.6074], ["C", 0.6667, 0.6698, 0.6069], ["C", 0.834, 0.001, 0.6075], ["C", 0.6667, 0.1659, 0.6075], ["C", 0.8333, 0.5013, 0.6056], ["C", 0.9998, 0.8355, 0.6071], ["C", 0.9993, 0.3341, 0.6065], ["Si", 0.1666, 0.6667, 0.5633], ["Si", 0.3337, 0.001, 0.565], ["Si", 0.1669, 0.1667, 0.5642], ["Si", 0.3331, 0.5009, 0.5639], ["Si", 0.5004, 0.8328, 0.5652], ["Si", 0.4998, 0.3338, 0.5643], ["Si", 0.6664, 0.6676, 0.5641], ["Si", 0.833, 0.9997, 0.5643], ["Si", 0.6664, 0.1659, 0.5643], ["Si", 0.8333, 0.5004, 0.5634], ["Si", 0.0, 0.8339, 0.5641], ["Si", 0.9997, 0.3331, 0.5636], ["C", 0.1667, 0.5, 0.5499], ["C", 0.3333, 0.8333, 0.5499], ["C", 0.1667, 1.0, 0.5499], ["C", 0.3333, 0.3333, 0.5499], ["C", 0.5, 0.6667, 0.5499], ["C", 0.5, 0.1667, 0.5499], ["C", 0.6667, 0.5, 0.5499], ["C", 0.8333, 0.8333, 0.5499], ["C", 0.6667, 1.0, 0.5499], ["C", 0.8333, 0.3333, 0.5499], ["C", 0.0, 0.6667, 0.5499], ["C", 0.0, 0.1667, 0.5499], ["Si", 0.1667, 0.5, 0.5069], ["Si", 0.3333, 0.8333, 0.5069], ["Si", 0.1667, 1.0, 0.5069], ["Si", 0.3333, 0.3333, 0.5069], ["Si", 0.5, 0.6667, 0.5069], ["Si", 0.5, 0.1667, 0.5069], ["Si", 0.6667, 0.5, 0.5069], ["Si", 0.8333, 0.8333, 0.5069], ["Si", 0.6667, 1.0, 0.5069], ["Si", 0.8333, 0.3333, 0.5069], ["Si", 0.0, 0.6667, 0.5069], ["Si", 0.0, 0.1667, 0.5069], ["C", 0.1667, 0.6667, 0.4927], ["C", 0.3333, 0.0, 0.4927], ["C", 0.1667, 0.1667, 0.4927], ["C", 0.3333, 0.5, 0.4927], ["C", 0.5, 0.8333, 0.4927], ["C", 0.5, 0.3333, 0.4927], ["C", 0.6667, 0.6667, 0.4927], ["C", 0.8333, 0.0, 0.4927], ["C", 0.6667, 0.1667, 0.4927], ["C", 0.8333, 0.5, 0.4927], ["C", 0.0, 0.8333, 0.4927], ["C", 0.0, 0.3333, 0.4927], ["Si", 0.1667, 0.6667, 0.4499], ["Si", 0.3333, 0.0, 0.4499], ["Si", 0.1667, 0.1667, 0.4499], ["Si", 0.3333, 0.5, 0.4499], ["Si", 0.5, 0.8333, 0.4499], ["Si", 0.5, 0.3333, 0.4499], ["Si", 0.6667, 0.6667, 0.4499], ["Si", 0.8333, 0.0, 0.4499], ["Si", 0.6667, 0.1667, 0.4499], ["Si", 0.8333, 0.5, 0.4499], ["Si", 0.0, 0.8333, 0.4499], ["Si", 0.0, 0.3333, 0.4499], ["C", 1.0, 0.5, 0.4357], ["C", 0.1667, 0.8333, 0.4357], ["C", 0.0, 0.0, 0.4357], ["C", 0.1667, 0.3333, 0.4357], ["C", 0.3333, 0.6667, 0.4357], ["C", 0.3333, 0.1667, 0.4357], ["C", 0.5, 0.5, 0.4357], ["C", 0.6667, 0.8333, 0.4357], ["C", 0.5, 1.0, 0.4357], ["C", 0.6667, 0.3333, 0.4357], ["C", 0.8333, 0.6667, 0.4357], ["C", 0.8333, 0.1667, 0.4357], ["Si", 1.0, 0.5, 0.3928], ["Si", 0.1667, 0.8333, 0.3928], ["Si", 0.0, 0.0, 0.3928], ["Si", 0.1667, 0.3333, 0.3928], ["Si", 0.3333, 0.6667, 0.3928], ["Si", 0.3333, 0.1667, 0.3928], ["Si", 0.5, 0.5, 0.3928], ["Si", 0.6667, 0.8333, 0.3928], ["Si", 0.5, 1.0, 0.3928], ["Si", 0.6667, 0.3333, 0.3928], ["Si", 0.8333, 0.6667, 0.3928], ["Si", 0.8333, 0.1667, 0.3928], ["C", 0.1667, 0.6667, 0.3785], ["C", 0.3333, 0.0, 0.3785], ["C", 0.1667, 0.1667, 0.3785], ["C", 0.3333, 0.5, 0.3785], ["C", 0.5, 0.8333, 0.3785], ["C", 0.5, 0.3333, 0.3785], ["C", 0.6667, 0.6667, 0.3785], ["C", 0.8333, 0.0, 0.3785], ["C", 0.6667, 0.1667, 0.3785], ["C", 0.8333, 0.5, 0.3785], ["C", 0.0, 0.8333, 0.3785], ["C", 0.0, 0.3333, 0.3785], ["H", 0.1667, 0.6667, 0.3543], ["H", 0.3333, 0.0, 0.3543], ["H", 0.1667, 0.1667, 0.3543], ["H", 0.3333, 0.5, 0.3543], ["H", 0.5, 0.8333, 0.3543], ["H", 0.5, 0.3333, 0.3543], ["H", 0.6667, 0.6667, 0.3543], ["H", 0.8333, 0.0, 0.3543], ["H", 0.6667, 0.1667, 0.3543], ["H", 0.8333, 0.5, 0.3543], ["H", 0.0, 0.8333, 0.3543], ["H", 0.0, 0.3333, 0.3543], ["Si", 0.9968, 0.4956, 0.003], ["Si", 0.165, 0.8332, 0.0029], ["Si", 0.0004, 0.9996, 0.9987], ["Si", 0.1697, 0.3293, 0.9975], ["Si", 0.3287, 0.6632, 0.9991], ["Si", 0.3342, 0.1656, 0.0014], ["Si", 0.5004, 0.4965, 0.0], ["Si", 0.6707, 0.8284, 0.9984], ["Si", 0.4987, 0.9989, 0.9968], ["Si", 0.6659, 0.3313, 0.0009], ["Si", 0.8352, 0.6645, 0.9997], ["Si", 0.8321, 0.1648, 0.9993], ["C", 0.1657, 0.6643, 0.0157], ["C", 0.3354, 0.999, 0.0138], ["C", 0.1666, 0.1647, 0.0143], ["C", 0.3329, 0.4994, 0.013], ["C", 0.5001, 0.8311, 0.0106], ["C", 0.5005, 0.332, 0.0153], ["C", 0.6665, 0.6625, 0.014], ["C", 0.832, 0.9985, 0.0137], ["C", 0.6641, 0.162, 0.0134], ["C", 0.8324, 0.4979, 0.0151], ["C", 0.9992, 0.8332, 0.0149], ["C", 0.0019, 0.3301, 0.0133], ["Si", 0.1665, 0.6659, 0.0578], ["Si", 0.3344, 0.0004, 0.057], ["Si", 0.166, 0.1662, 0.0567], ["Si", 0.3328, 0.4998, 0.0564], ["Si", 0.5004, 0.8332, 0.0557], ["Si", 0.5003, 0.3335, 0.0573], ["Si", 0.6666, 0.6657, 0.0567], ["Si", 0.8329, 0.9997, 0.0564], ["Si", 0.6656, 0.1648, 0.0565], ["Si", 0.8328, 0.5, 0.0574], ["Si", 0.9995, 0.8337, 0.0571], ["Si", 0.0008, 0.3321, 0.0567], ["C", 0.1667, 0.5, 0.0712], ["C", 0.3333, 0.8333, 0.0712], ["C", 0.1667, 1.0, 0.0712], ["C", 0.3333, 0.3333, 0.0712], ["C", 0.5, 0.6667, 0.0712], ["C", 0.5, 0.1667, 0.0712], ["C", 0.6667, 0.5, 0.0712], ["C", 0.8333, 0.8333, 0.0712], ["C", 0.6667, 1.0, 0.0712], ["C", 0.8333, 0.3333, 0.0712], ["C", 0.0, 0.6667, 0.0712], ["C", 0.0, 0.1667, 0.0712], ["Si", 0.1667, 0.5, 0.1141], ["Si", 0.3333, 0.8333, 0.1141], ["Si", 0.1667, 1.0, 0.1141], ["Si", 0.3333, 0.3333, 0.1141], ["Si", 0.5, 0.6667, 0.1141], ["Si", 0.5, 0.1667, 0.1141], ["Si", 0.6667, 0.5, 0.1141], ["Si", 0.8333, 0.8333, 0.1141], ["Si", 0.6667, 1.0, 0.1141], ["Si", 0.8333, 0.3333, 0.1141], ["Si", 0.0, 0.6667, 0.1141], ["Si", 0.0, 0.1667, 0.1141], ["C", 0.1667, 0.6667, 0.1284], ["C", 0.3333, 0.0, 0.1284], ["C", 0.1667, 0.1667, 0.1284], ["C", 0.3333, 0.5, 0.1284], ["C", 0.5, 0.8333, 0.1284], ["C", 0.5, 0.3333, 0.1284], ["C", 0.6667, 0.6667, 0.1284], ["C", 0.8333, 0.0, 0.1284], ["C", 0.6667, 0.1667, 0.1284], ["C", 0.8333, 0.5, 0.1284], ["C", 0.0, 0.8333, 0.1284], ["C", 0.0, 0.3333, 0.1284], ["Si", 0.1667, 0.6667, 0.1712], ["Si", 0.3333, 0.0, 0.1712], ["Si", 0.1667, 0.1667, 0.1712], ["Si", 0.3333, 0.5, 0.1712], ["Si", 0.5, 0.8333, 0.1712], ["Si", 0.5, 0.3333, 0.1712], ["Si", 0.6667, 0.6667, 0.1712], ["Si", 0.8333, 0.0, 0.1712], ["Si", 0.6667, 0.1667, 0.1712], ["Si", 0.8333, 0.5, 0.1712], ["Si", 0.0, 0.8333, 0.1712], ["Si", 0.0, 0.3333, 0.1712], ["C", 1.0, 0.5, 0.1853], ["C", 0.1667, 0.8333, 0.1853], ["C", 0.0, 0.0, 0.1853], ["C", 0.1667, 0.3333, 0.1853], ["C", 0.3333, 0.6667, 0.1853], ["C", 0.3333, 0.1667, 0.1853], ["C", 0.5, 0.5, 0.1853], ["C", 0.6667, 0.8333, 0.1853], ["C", 0.5, 1.0, 0.1853], ["C", 0.6667, 0.3333, 0.1853], ["C", 0.8333, 0.6667, 0.1853], ["C", 0.8333, 0.1667, 0.1853], ["Si", 1.0, 0.5, 0.2283], ["Si", 0.1667, 0.8333, 0.2283], ["Si", 0.0, 0.0, 0.2283], ["Si", 0.1667, 0.3333, 0.2283], ["Si", 0.3333, 0.6667, 0.2283], ["Si", 0.3333, 0.1667, 0.2283], ["Si", 0.5, 0.5, 0.2283], ["Si", 0.6667, 0.8333, 0.2283], ["Si", 0.5, 1.0, 0.2283], ["Si", 0.6667, 0.3333, 0.2283], ["Si", 0.8333, 0.6667, 0.2283], ["Si", 0.8333, 0.1667, 0.2283], ["C", 0.1667, 0.6667, 0.2425], ["C", 0.3333, 0.0, 0.2425], ["C", 0.1667, 0.1667, 0.2425], ["C", 0.3333, 0.5, 0.2425], ["C", 0.5, 0.8333, 0.2425], ["C", 0.5, 0.3333, 0.2425], ["C", 0.6667, 0.6667, 0.2425], ["C", 0.8333, 0.0, 0.2425], ["C", 0.6667, 0.1667, 0.2425], ["C", 0.8333, 0.5, 0.2425], ["C", 0.0, 0.8333, 0.2425], ["C", 0.0, 0.3333, 0.2425], ["H", 0.1667, 0.6667, 0.2668], ["H", 0.3333, 0.0, 0.2668], ["H", 0.1667, 0.1667, 0.2668], ["H", 0.3333, 0.5, 0.2668], ["H", 0.5, 0.8333, 0.2668], ["H", 0.5, 0.3333, 0.2668], ["H", 0.6667, 0.6667, 0.2668], ["H", 0.8333, 0.0, 0.2668], ["H", 0.6667, 0.1667, 0.2668], ["H", 0.8333, 0.5, 0.2668], ["H", 0.0, 0.8333, 0.2668], ["H", 0.0, 0.3333, 0.2668], ["O", 0.8468, 0.1692, 0.6591], ["N", 0.4357, 0.6503, 0.7732], ["O", 0.472, 0.3828, 0.8026], ["O", 0.005, 0.5089, 0.6566], ["O", 0.8074, 0.4904, 0.9114], ["N", 0.3282, 0.9549, 0.9004], ["Zr", 0.6707, 0.6317, 0.6866], ["Si", 0.4837, 0.9931, 0.9215], ["O", 0.8539, 0.6826, 0.7155], ["Zr", 0.4854, 0.9649, 0.7056], ["O", 0.9012, 0.0182, 0.7384], ["N", 0.8461, 0.6828, 0.9613], ["Si", 0.8463, 0.8471, 0.9442], ["O", 0.5949, 0.3434, 0.7558], ["N", 0.1868, 0.3173, 0.958], ["N", 0.7567, 0.4245, 0.8042], ["O", 0.136, 0.5194, 0.7923], ["Si", 0.8894, 0.6449, 0.9274], ["O", 0.8125, 0.9617, 0.9176], ["Zr", 0.9061, 0.7911, 0.7626], ["O", 0.3331, 0.1992, 0.6596], ["O", 0.7264, 0.8646, 0.7775], ["O", 0.4875, 0.0342, 0.8229], ["Si", 0.3471, 0.3229, 0.9488], ["O", 0.5263, 0.8714, 0.9111], ["Si", 0.6028, 0.7043, 0.7889], ["O", 0.291, 0.6589, 0.9612], ["O", 0.1712, 0.2203, 0.7708], ["O", 0.7013, 0.8424, 0.6623], ["O", 0.2426, 0.1314, 0.848], ["Si", 0.2615, 0.0397, 0.7438], ["O", 0.9314, 0.2887, 0.9087], ["O", 0.3564, 0.6777, 0.8297], ["O", 0.3379, 0.2041, 0.7273], ["O", 0.894, 0.7845, 0.9121], ["O", 0.96, 0.9109, 0.8566], ["N", 0.595, 0.1551, 0.9029], ["O", 0.4114, 0.7677, 0.7191], ["O", 0.5708, 0.1951, 0.7089], ["O", 0.3345, 0.0668, 0.7781], ["Zr", 0.6705, 0.1449, 0.8485], ["Si", 0.5163, 0.2954, 0.7244], ["O", 0.4563, 0.5108, 0.8596], ["O", 0.0043, 0.5119, 0.965], ["O", 0.6866, 0.3398, 0.6564], ["Zr", 0.0026, 0.1728, 0.9311], ["O", 0.8201, 0.6555, 0.6566], ["Si", 0.0662, 0.0838, 0.8577], ["O", 0.9537, 0.2491, 0.7635], ["O", 0.0285, 0.1558, 0.828], ["O", 0.6907, 0.8147, 0.962], ["O", 0.3105, 0.9545, 0.7217], ["O", 0.2915, 0.6613, 0.659], ["Si", 0.9371, 0.7625, 0.8416], ["Zr", 0.2672, 0.2611, 0.8114], ["O", 0.1736, 0.3459, 0.6567], ["Zr", 0.7692, 0.2789, 0.688], ["Si", 0.63, 0.4375, 0.7862], ["O", 0.7082, 0.0015, 0.8661], ["Si", 0.2991, 0.6578, 0.7945], ["O", 0.3018, 0.8092, 0.7877], ["O", 0.3397, 0.4928, 0.7186], ["O", 0.6745, 0.3323, 0.9646], ["O", 0.5429, 0.0127, 0.7633], ["O", 0.1058, 0.6561, 0.7061], ["O", 0.0915, 0.959, 0.7468], ["Si", 0.6281, 0.6385, 0.8562], ["O", 0.0864, 0.2182, 0.71], ["Zr", 0.4176, 0.1804, 0.8864], ["O", 0.3441, 0.1813, 0.9644], ["Zr", 0.9885, 0.3325, 0.813], ["O", 0.6152, 0.7118, 0.7225], ["N", 0.9874, 0.9973, 0.9603], ["O", 0.4914, 0.0015, 0.9587], ["O", 0.9987, 0.0097, 0.6587], ["O", 0.0682, 0.7346, 0.8523], ["Si", 0.1434, 0.6584, 0.6709], ["O", 0.4891, 0.5198, 0.6575], ["O", 0.0759, 0.6693, 0.9198], ["O", 0.1661, 0.8157, 0.9659], ["O", 0.4816, 0.4716, 0.9629], ["O", 0.5433, 0.4247, 0.7027], ["Zr", 0.3025, 0.3381, 0.6873], ["O", 0.7232, 0.0767, 0.7121], ["Si", 0.0464, 0.1839, 0.7458], ["Zr", 0.7494, 0.0572, 0.7658], ["O", 0.0839, 0.1496, 0.8904], ["O", 0.78, 0.148, 0.8078], ["O", 0.6224, 0.7157, 0.8248], ["O", 0.6743, 0.6073, 0.7756], ["O", 0.5995, 0.3063, 0.8565], ["Si", 0.3242, 0.5462, 0.8537], ["O", 0.84, 0.1816, 0.962], ["O", 0.51, 0.0011, 0.6607], ["O", 0.9455, 0.7969, 0.8056], ["O", 0.6459, 0.741, 0.884], ["N", 0.7724, 0.6069, 0.8522], ["Si", 0.1444, 0.6637, 0.9537], ["O", 0.9818, 0.6551, 0.7586], ["O", 0.2616, 0.5925, 0.8819], ["O", 0.8593, 0.433, 0.7173], ["O", 0.8657, 0.3652, 0.848], ["Si", 0.9533, 0.6057, 0.7238], ["Zr", 0.2092, 0.7519, 0.8828], ["Si", 0.6753, 0.8965, 0.8953], ["O", 0.1541, 0.8054, 0.6571], ["Si", 0.4191, 0.9806, 0.7895], ["O", 0.3826, 0.3022, 0.9133], ["Zr", 0.875, 0.0286, 0.6887], ["Si", 0.7537, 0.4399, 0.8412], ["O", 0.2131, 0.4014, 0.834], ["Zr", 0.7773, 0.303, 0.9297], ["Si", 0.4455, 0.6491, 0.733]]}, "definitions": "The barrier for holes is the channel's valence edge less the insulator's, and that for electrons is the insulator's conduction edge less the channel's. By our own rule, the glass's valence edge passes over one filled level for every 20 anions, which in oxides usually puts it 0.2 to 0.7 eV under the highest, and with nitrogen can put it further. Its conduction edge passes over up to as many empty levels that are spread over fewer than ten atoms.", "run_times": ["r²SCAN and HSE06 on the channel's crystal (8 atoms): 8 s on 16 vCPUs (Intel Xeon).", "melt, quench and vibrations of the glass with PET-MAD, 6 runs (110 atoms): 1,999 to 2,077 s each on 4 vCPUs (AMD EPYC).", "r²SCAN relaxation of the glass in the DFT code, 6 runs (110 atoms): 209 to 580 s each on 16 vCPUs (Intel Xeon).", "levels of the glass in the DFT code, once with HSE06 and twice with dielectric-dependent PBE0, 6 runs (110 atoms): 206 to 447 s each on 16 vCPUs (AMD EPYC, Intel Xeon).", "melt and quench of the insulator on the channel with PET-MAD, 10 runs (281 atoms): 1,031 to 1,779 s each on 16 vCPUs (AMD EPYC).", "r²SCAN relaxation of the stack in the DFT code, 10 runs (377 atoms): 197 to 498 s each on 16 vCPUs (AMD EPYC, Intel Xeon)."]}